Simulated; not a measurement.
{"molecule": "Ga(acac)2", "what": "The cross section and rate for the ionisation of bis(acetylacetonato)gallium by electrons, with its polarisability, in the gas", "formula": "C10H14GaO4", "ligands": {"acac": "acetylacetonato"}, "about": "Each species is calculated as one molecule in vacuum, in its lowest form found. Molecules are chosen to fill series, and some have never been made.", "series": ["The ions of M(acac)2, in the gas", "The ions of GaX2, in the gas", "The ions of GaMe₂₋ₙ(acac)ₙ, in the gas", "The ions of Ga(acac)ₙ, in the gas"], "method": {"structure": "The lowest form found of the neutral, a doublet, from starts that the learned potential OrbMol-v2 proposed. It was relaxed in ωB97X-D3(BJ), in PySCF.", "cross_section": "The binary-encounter-Bethe (BEB) model of Kim and Rudd (Phys. Rev. A 50, 3954), a formula with no fitted constant, on the binding and kinetic energies of Hartree–Fock orbitals from PySCF 2.15.1. Those are in def2-TZVP. The level with the largest share (100%) of the orbital that ωB97X-D3(BJ)'s ion lacks is moved to ωB97M-V's vertical ionisation energy, as is any that lies above that, and the others keep Hartree–Fock's energies, which are often too deep. The rates depend strongly on those levels, so they're rougher than the peak. It's the total over all the ions that a collision gives, but leaves out excitation followed by autoionisation. Orbitals of like energies are listed together. Atoms beyond Ne have that basis uncontracted, and SBKJC core potentials, after Huo and Kim (Chem. Phys. Lett. 319, 576). Ionisation from those cores is left out.", "on_G₀W₀'s_levels": "The same sum, on ωB97X-D3(BJ)'s orbitals in that basis, with their binding energies from PySCF's G₀W₀ (density-fitted, by analytic continuation), and with no level moved. Each estimates a band of the photoelectron spectrum, without spin–orbit coupling, though beyond about 20 eV a real band often breaks up into satellites. Levels that DFT puts deeper than 40 eV only keep DFT's energies, and are marked so. A level's make-up is Löwdin's, in the free atoms' orbitals. Each spin has levels of its own, which only roughly stand for the ion's multiplets.", "dipole_and_polarisability": "ωB97M-V without its VV10 term, in PySCF, with all electrons in x2c-TZVPPall and diffuse functions. The polarisability is the electronic part alone, from the dipole in small static fields."}, "checks_against_measurements": ["On 13 measured peak cross sections of main-group molecules (etchants, CO2 and halides of Si, Ga, Ge and Sn), BEB on Hartree–Fock's levels is off by a mean of 1.54 Å² (20.6%), and it misses the limits that were set beforehand (20% in values, 50% in their differences, and 85% of those with the right sign). Its mean signed error is -9.8%, and its largest is 3.71 Å². Its differences between related molecules are 38% off, and 10 of the 11 that are clearly not zero have the right sign. On those 13, BEB on G₀W₀'s levels is off by 22.7%, and misses the limits too. On 7 more (alcohols, oxides of nitrogen and C2H2), which are too few to judge, the two are off by 12.5% and 20.6%, or 16.1% and 19.5% with a rough value for SiMe4.", "The rates, and the cross sections away from the peak, aren't checked.", "On 240 measured photoelectron bands up to 20 eV, of 50 small closed-shell molecules with no metal (matched in order), G₀W₀ is off by a mean of 0.24 eV (1.6%) and at most 1.0 eV, which passes the limit of 3% that was set beforehand. On 58 measured first bands of closed shells, many with heavy atoms, G₀W₀ is off by a mean of 0.15 eV (1.3%) and at most 0.5 eV, which passes the limit of 3% that was set beforehand. Radicals' aren't checked.", "On 16 measured polarisabilities (of hydrides, halides, three metallocenes and OsO4), ωB97M-V is off by a mean of 0.31 Å³ (3.6%), which passes the limit of 6% that was set beforehand, as do its trends. It had no case like this one, so this counts as unchecked."], "vertical_ionisation_energy_eV": {"ωB97M-V": 4.86, "PBE0-D3(BJ)": 4.97, "r²SCAN-D4": 5.03, "B2GP-PLYP-D3(BJ)": 4.8}, "Hartree–Fock_orbitals_[binding_eV,kinetic_eV,electrons]": [[6.3, 45.2, 1, "moved to the ionisation energy"], [9.3, 35.9, 1], [9.8, 41.5, 1], [10.2, 38.8, 2], [11.4, 60.7, 2], [12.6, 54.3, 1], [12.7, 62.0, 2], [12.9, 52.2, 2], [13.2, 44.8, 1], [13.6, 48.5, 3], [13.8, 33.9, 2], [13.8, 40.0, 1], [14.4, 36.6, 1], [14.5, 31.5, 2], [14.7, 47.2, 5], [14.9, 47.5, 1], [15.0, 31.1, 1], [15.2, 39.2, 2], [15.6, 33.9, 3], [16.0, 30.0, 2], [16.3, 35.5, 1], [16.3, 42.4, 2], [17.0, 33.6, 2], [17.1, 38.1, 2], [17.2, 45.5, 4], [17.8, 37.3, 2], [18.8, 50.2, 1], [19.1, 44.9, 3], [19.6, 54.5, 2], [20.6, 46.5, 1], [21.5, 45.3, 1], [21.7, 51.0, 2], [22.8, 49.1, 2], [25.0, 37.5, 2], [26.5, 43.4, 2], [26.9, 38.0, 2], [28.2, 48.0, 4], [29.9, 51.1, 2], [31.9, 336.2, 10], [35.9, 93.9, 2], [36.1, 76.3, 2], [38.7, 72.5, 4], [123.1, 166.6, 6], [179.0, 88.4, 2], [306.4, 435.9, 20], [559.3, 794.4, 8]], "BEB_cross_section_Å²": {"8 eV": 0.835, "10 eV": 1.3, "12 eV": 2.12, "15 eV": 3.96, "20 eV": 9.45, "30 eV": 18.7, "50 eV": 27.4, "70 eV": 29.9, "100 eV": 29.9, "200 eV": 24.7, "500 eV": 15.1, "1000 eV": 9.34}, "its_peak": {"eV": 83, "Å²": 30.2}, "BEB_rate_coefficient_for_Maxwellian_electrons_m³_per_s": {"kT = 2 eV": {"value": 2.2e-15, "with_the_methods'_highest_and_lowest_ionisation_energies": [1.9e-15, 2.3e-15]}, "kT = 3 eV": {"value": 8.9e-15, "with_the_methods'_highest_and_lowest_ionisation_energies": [8.3e-15, 9.1e-15]}, "kT = 5 eV": {"value": 4.1e-14, "with_the_methods'_highest_and_lowest_ionisation_energies": [4e-14, 4.1e-14]}, "kT = 10 eV": {"value": 2e-13, "with_the_methods'_highest_and_lowest_ionisation_energies": [1.9e-13, 2e-13]}}, "on_G₀W₀'s_levels": {"G₀W₀_levels_[binding_eV,kinetic_eV,electrons,make-up]": [[5.1, 46.9, 1, "68% C 2p, 20% O 2p"], [8.3, 40.5, 1, "68% C 2p, 27% O 2p"], [8.8, 44.6, 1, "58% C 2p, 33% O 2p"], [9.7, 53.4, 1, "50% C 2p, 45% O 2p"], [9.7, 55.5, 1, "48% O 2p, 47% C 2p"], [10.1, 55.5, 2, "51% O 2p, 42% C 2p"], [11.1, 66.7, 2, "64% O 2p, 30% C 2p"], [11.3, 55.4, 2, "66% O 2p, 20% C 2p"], [11.4, 55.2, 1, "58% O 2p, 22% C 2p"], [11.8, 53.0, 1, "64% O 2p, 23% C 2p"], [11.9, 44.3, 1, "46% O 2p, 35% C 2p"], [12.4, 42.2, 1, "38% O 2p, 37% C 2p"], [12.4, 56.0, 2, "48% O 2p, 33% C 2p"], [12.8, 35.9, 2, "57% C 2p, 31% H 1s"], [13.2, 45.4, 3, "42% C 2p, 34% O 2p"], [13.4, 37.5, 2, "52% C 2p, 27% H 1s"], [13.4, 46.3, 1, "52% C 2p, 36% O 2p"], [13.4, 49.0, 2, "53% O 2p, 30% C 2p"], [13.9, 30.8, 2, "59% C 2p, 24% H 1s"], [14.0, 39.9, 2, "44% C 2p, 29% O 2p"], [14.2, 31.7, 2, "60% C 2p"], [14.4, 34.7, 2, "57% C 2p, 30% H 1s"], [15.0, 43.8, 2, "53% C 2p, 20% H 1s"], [15.1, 30.8, 2, "56% C 2p, 34% H 1s"], [15.3, 38.5, 2, "51% C 2p, 21% O 2p"], [15.6, 46.6, 4, "50% C 2p, 33% O 2p"], [15.7, 33.2, 2, "55% C 2p, 21% O 2p"], [16.1, 34.9, 2, "56% C 2p, 30% O 2p"], [16.9, 54.8, 1, "33% O 2p, 32% C 2p"], [17.1, 48.8, 2, "38% C 2p, 28% O 2p"], [17.2, 42.6, 1, "44% C 2p, 24% O 2p"], [17.5, 59.0, 2, "42% O 2p, 38% C 2p"], [18.3, 48.5, 1, "37% C 2p, 27% C 2s"], [18.7, 48.0, 1, "35% C 2p, 29% C 2s"], [19.4, 51.4, 2, "49% O 2p"], [20.2, 51.2, 2, "37% C 2p, 27% C 2s"], [21.7, 39.2, 2, "44% C 2s, 30% C 2p"], [23.0, 55.1, 2, "48% C 2s, 21% H 1s"], [23.5, 40.9, 2, "43% C 2s, 31% C 2p"], [23.7, 67.9, 1, "53% C 2s"], [23.9, 77.1, 1, "50% C 2s"], [24.7, 98.0, 2, "39% C 2s"], [25.9, 99.0, 2, "46% C 2s"], [26.1, 269.6, 4, "73% Ga 3d"], [26.2, 339.1, 6, "95% Ga 3d"], [30.1, 82.1, 2, "62% O 2s"], [30.4, 71.2, 2, "59% O 2s"], [32.8, 71.7, 4, "57% O 2s"], [105.3, 165.4, 6, "100% Ga 3p", "DFT's"], [156.1, 87.8, 2, "99% Ga 3s", "DFT's"], [280.3, 435.5, 20, "99% C 1s", "DFT's"], [523.1, 793.8, 8, "100% O 1s", "DFT's"]], "BEB_cross_section_Å²": {"8 eV": 0.677, "10 eV": 1.33, "12 eV": 2.45, "15 eV": 5.41, "20 eV": 12.4, "30 eV": 23.0, "50 eV": 32.3, "70 eV": 34.7, "100 eV": 34.3, "200 eV": 28.2, "500 eV": 17.1, "1000 eV": 10.6}, "its_peak": {"eV": 80, "Å²": 34.9}, "BEB_rate_coefficient_for_Maxwellian_electrons_m³_per_s": {"kT = 2 eV": 2.1e-15, "kT = 3 eV": 1e-14, "kT = 5 eV": 5.1e-14, "kT = 10 eV": 2.4e-13}, "agreement": "Its first level, at 5.11 eV, is 5% above ωB97M-V's vertical ionisation energy. Its peak is 16% above that on Hartree–Fock's levels, and its rate at kT = 3 eV is 14% above theirs."}, "in_ωB97M-V": {"dipole_moment_D": 6.16, "mean_polarisability_Å³": 25.1}, "atoms_in_ωB97X-D3(BJ)_Å": "Ga 0.000 0.000 0.000; C -1.507 -2.817 2.502; C -0.554 -1.834 1.895; O -1.077 -1.201 0.794; C 0.727 -1.592 2.399; C 1.719 -0.717 1.948; C 3.056 -0.575 2.607; O 1.579 0.103 0.855; H -1.789 -3.592 1.767; H -2.441 -2.315 2.812; H -1.069 -3.312 3.380; H 0.995 -2.178 3.283; H 3.217 0.466 2.942; H 3.149 -1.240 3.477; H 3.869 -0.810 1.897; C -1.756 3.595 -1.203; C -1.088 2.254 -1.317; O -0.828 1.688 -0.196; C -0.794 1.711 -2.577; C -0.172 0.469 -2.783; C 0.101 -0.023 -4.176; O 0.205 -0.326 -1.851; H -1.961 4.046 -2.182; H -1.110 4.263 -0.613; H -2.697 3.475 -0.645; H -1.067 2.293 -3.456; H -0.404 -0.992 -4.314; H 1.182 -0.202 -4.283; H -0.236 0.683 -4.945", "run_times": ["ωB97X-D3(BJ) relaxations of a neutral species, with its vibrations, and its single points in four functionals and with spin–orbit coupling, and its ions at that structure, its Hartree–Fock orbitals and its dipole in small fields, in PySCF (29 atoms): 4,857 s on 16 vCPUs (AMD EPYC).", "ωB97X-D3(BJ) single points of a neutral and its cation, with the neutral's Hartree–Fock orbitals and G0W0 levels, in PySCF (29 atoms): 1,285 s on 32 vCPUs (AMD EPYC)."]}